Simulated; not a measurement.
{"formula": "Ni2Rh3O8", "space_group": "C2/m", "property": "altermagnetism and spin splitting", "method": {"name": "r²SCAN+U (U = 2.4 eV on Ni)", "program": "dft", "known_error": "Its classing of a given order agreed with a second analysis for all 137 antiferromagnets in our tests, so it is as sure as the calculated order and structure."}, "notes": ["These values belong to the calculated collinear order, which may well not be the real one, and another order would have others.", "The remaining notes are on the crystal's structure and ground state.", "r²SCAN+U can choose the wrong magnetic order, or give one to a crystal that really has none."], "caution": "The crystal's structure or ground state is in some doubt; see the notes after the results.", "structure": {"cell": {"a": 9.359, "b": 5.921, "c": 5.149, "beta": 98.04}, "sites": [["Ni", "4i", 0.2885, 0, 0.9406], ["Rh", "2a", 0, 0, 0], ["Rh", "4h", 0, 0.2555, 0.5], ["O", "4i", 0.1051, 0, 0.3626], ["O", "4i", 0.3945, 0, 0.6389], ["O", "8j", 0.1258, 0.2322, 0.8489]], "relaxed_in": "r²SCAN+U (U = 2.4 eV on Ni)", "starting_structure": "a calculated one from the Alexandria database"}, "values": {"is_altermagnet": false, "largest_spin_moment_within_a_sphere_μB": 1.63}, "ground_state": {"method": "r²SCAN+U", "program": "dft", "energy_above_hull_meV_per_atom": 124, "magnetic_order": "antiferromagnetic", "kind_of_order_is_decided_in_this_method": false}, "notes_on_the_results": {"notes": ["In the calculated order, spins are parallel out to 3.52 Å, and opposed in all of the Ni–Rh2 pairs at 3.57 Å and in all at 3.61 Å. An element's sites are numbered as they come in the structure. The real crystal's pattern can be another.", "It isn't an altermagnet, since a translation takes one spin's atoms to the other's, which makes the two spins' bands the same at every k-point. None of the orders that were searched is one.", "The remaining notes are on the crystal's structure and ground state.", "The magnetic order is undecided, since the lowest states are too close to rank with confidence.", "The crystal comes out as a metal with its U, which suits insulators: a U favours moments, and an order of charges or orbitals that would open a gap can be missed.", "The ground state leaves out spin–orbit coupling, which is strong on Rh, and can change or remove the moments, and with them the order and any gap."]}}